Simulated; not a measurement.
{"formula": "ErY3S6", "space_group": "R-3", "property": "relaxed structure and formation energy", "method": {"name": "r²SCAN+rVV10", "program": "our DFT code"}, "notes": ["A learned potential took the relaxation's first steps, and DFT finished it. No distortion of lower symmetry was looked for, except any that an order of spins or orbitals brings, so the crystal may be unstable against one.", "The hull is built from a list of measured and predicted phases of these elements, in the same method. Most of those were relaxed by a learned potential and then loosely by DFT, which in a few left the potential's cell as it was.", "A label such as Er1 counts that element's sites, in the structure's order.", "Er is calculated as trivalent, with its 4f electrons held in the core, so their moment and levels are left out. Its PAW file is pslibrary's, regenerated with an added f projector that was set by agreement with VASP.", "Holding 4f in the core leaves false steps in formation energy from one lanthanide to the next. The energy above the hull mostly cancels these steps. A frozen 4f shell overstates the lanthanides' contraction. In our r²SCAN tests against measured cells, insulators' volumes were typically 2% too large with Pr or Nd and 1 to 2% too small with Dy to Tm, against 0.5% too large with Y, La or Lu.", "The gap in r²SCAN+rVV10 is usually too narrow, but the 4f levels that are left out, above all Pr's and Tb's, can really lie inside a wide gap, and make the real one narrower still."], "values": {"formation_energy_eV_per_atom": -2.39, "energy_above_hull_meV_per_atom": 36, "band_gap_eV": 3.0, "gap_is_direct": false, "least_direct_gap_eV": 3.02, "density_g_per_cm3": 4.11, "volume_Å3_per_atom": 25.28, "magnetic_order_without_4f_moments": "none", "dimensions_of_bonding": 3, "is_polar": false, "nearest_neighbours_Å": {"Er–S": 2.64, "Y–S": 2.7}, "neighbours": {"Er1": "6 S at 2.64 Å [ErS₆ octahedron, angles 84 to 96°]", "Er2": "6 S at 2.68 Å [ErS₆ octahedron, angles 84 to 96°]", "Y": "6 S at 2.70 to 2.82 Å", "S1": "1 Er at 2.68 Å and 3 Y (1 at 2.70, 1 at 2.77 and 1 at 2.82 Å)", "S2": "1 Er at 2.64 Å and 3 Y (1 at 2.70, 1 at 2.72 and 1 at 2.79 Å)"}, "shortest_distances_of_other_pairs_Å": {"Er–Y": 3.94}, "lowest_mixture_of_other_formulas": [{"formula": "Y2S3", "space_group": "Pnma", "share_of_atoms": 0.667, "formation_energy_eV_per_atom": -2.427, "structure_is_from": "the Materials Project"}, {"formula": "Er3YS6", "space_group": "P2_1/m", "share_of_atoms": 0.333, "formation_energy_eV_per_atom": -2.425, "structure_is_by_analogy": true}], "energy_above_that_mixture_meV_per_atom": 36}, "structure": {"cell": {"a": 11.376, "c": 13.532}, "sites": [["Er", "3a", 0, 0, 0], ["Er", "3b", 0, 0, 0.5], ["Y", "18f", 0.0501, 0.2706, 0.2025], ["S", "18f", 0.0193, 0.2109, 0.3973], ["S", "18f", 0.0311, 0.1933, 0.8761]], "relaxed_in": "r²SCAN+rVV10", "before_relaxation": {"source": "a calculated one from the Alexandria database", "space_group": "R-3", "cell": {"a": 11.457, "c": 13.636}, "sites": [["Er", "3a", 0, 0, 0], ["Er", "3b", 0, 0, 0.5], ["Y", "18f", 0.05, 0.2705, 0.2027], ["S", "18f", 0.0207, 0.2122, 0.3981], ["S", "18f", 0.0311, 0.1929, 0.8754]]}}, "notes_on_the_results": {"notes": ["Through its 6 S, each Er shares edges with 6 Y, and corners with 6 Y. Through its 6 S, Y shares edges with 2 Er and 4 Y, and corners with 2 Er and 4 Y (Y–S–Y 127°).", "The formation energy is relative to hcp Er (taken without spin, though weak 5d moments would lower that metal by about 20 meV per atom in r²SCAN with 4f frozen), hcp Y (ferromagnetic in r²SCAN+rVV10, unlike the real metal; the moments lower that metal by about 40 meV per Y atom) and orthorhombic S₈.", "Another structure of this formula, one built by analogy with a form of CeY₃S₆, in space group P2_1/m, lies 16 meV per atom below the crystal. That structure has a formation energy of −2.406 eV per atom and 22.8 Å³ per atom, and is listed with 20 atoms in its primitive cell. On its own mesh of k-points, that structure's gap is 1.4 eV in r²SCAN+rVV10.", "The Y₂S₃ in the mixture lies 10 meV per atom below a measured form, which is in space group P2_1/m (COD 4030479).", "No moments survive from a start with parallel spins.", "The band gap is indirect, from Γ to a point near k = (0.39, −0.22, 0.11). At their nearest, the two edges' k-points lie 0.22 Å⁻¹ apart. The least direct gap lies at Γ. Here k is in the reciprocal axes of the conventional cell."], "on_the_method": {"known_error": "On compounds with a large volume per atom in our tests, it missed measured formation enthalpies by 0.06 eV per atom and volumes by 1.7% on average. Its competing phases and elements may have used any of our builds. Put on one zero, their energies agreed within 0.13 meV per atom in nine of ten, but about one magnetic run in fifty ended in another state."}}, "run_times": {"relaxation_and_ground_state": ["The learned potential PET-OMat, first guess at the structure, which DFT may not use (20 atoms): 9 s on 4 vCPUs (AMD EPYC).", "Our DFT code, r²SCAN+rVV10 single point, 2 runs (20 atoms): 7 s (3×3×3 k-mesh, spin-polarised) and 12 s (81 k-points) on 16 vCPUs (Intel Xeon).", "Our DFT code, r²SCAN+rVV10 relaxation (20 atoms, 3×3×3 k-mesh, 5 steps): 13 s on 16 vCPUs (Intel Xeon).", "Our DFT code, r²SCAN+rVV10 single point with band energies, 2 runs (20 atoms, 3×3×3 k-mesh): 7 s (bands at 35 k-points) and 9 s (bands at 22 k-points) on 16 vCPUs (Intel Xeon).", "Together these used 13 vCPU-minutes."]}}